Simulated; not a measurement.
{"formula": "V2NiGa", "space_group": "Immm", "property": "magnetic ordering temperature, exchange couplings and magnons", "method": {"name": "r²SCAN linear response, with a classical Monte Carlo", "program": "The DFT code and UppASD 6.0.2"}, "notes": ["The spins are turned slightly, with all the electrons free to relax, and the energy is mapped on E = −Σ J e·e over pairs of unit vectors, so a positive J favours parallel spins.", "The Curie–Weiss temperature is much rougher than an ordering temperature, and can have the wrong sign where couplings compete.", "A coupling's neighbours are the number of such pairs that an atom of its first site has, on average.", "The remaining notes are on the crystal's structure and ground state.", "r²SCAN can give a metal moments that are too large, or that the real one lacks, and can choose the wrong order."], "caution": "Some of these results are doubtful; see the notes after them.", "values": {"neel_temperature_K": 537, "mean_field_temperature_K": 871, "curie_weiss_temperature_K": -932, "model_keeps_the_order": true, "magnon_bandwidth_meV": 426, "fastest_magnon_speed_km_per_s": 100, "mean_spins_with_what_they_induce_μB": {"V": 1.42}, "chief_couplings": [{"pair": "V–V", "distance_Å": 2.51, "neighbours": 4, "spins": "opposed", "J_meV": -58.5}, {"pair": "V–V", "distance_Å": 3.27, "neighbours": 2, "spins": "parallel", "J_meV": -18.8}, {"pair": "V–V", "distance_Å": 3.8, "neighbours": 2, "spins": "parallel", "J_meV": -10.5}, {"pair": "V–V", "distance_Å": 4.05, "neighbours": 1, "spins": "parallel", "J_meV": -2.0}, {"pair": "V–V", "distance_Å": 4.19, "neighbours": 1, "spins": "parallel", "J_meV": 3.2}, {"pair": "V–V", "distance_Å": 5.02, "neighbours": 4, "spins": "parallel", "J_meV": 6.1}, {"pair": "V–V", "distance_Å": 5.21, "neighbours": 2, "spins": "parallel", "J_meV": 9.6}, {"pair": "V–V", "distance_Å": 5.93, "neighbours": 4, "spins": "opposed", "J_meV": -1.7}]}, "structure": {"cell": {"a": 3.273, "b": 3.802, "c": 8.237}, "sites": [["V", "4i", 0, 0, 0.2457], ["Ni", "2b", 0, 0.5, 0.5], ["Ga", "2d", 0.5, 0, 0.5]], "relaxed_in": "r²SCAN", "starting_structure": "a calculated one from the Alexandria database"}, "ground_state": {"method": "r²SCAN", "program": "dft", "energy_above_hull_meV_per_atom": 1, "magnetic_order": "antiferromagnetic"}, "notes_on_the_results": {"notes": ["The state that began with all its spins parallel has lost its moments, and lies 40 meV per spin above this order in r²SCAN, which is far less than parallel spins do in the model. So its spins don't follow the model, and none of these values can be relied on.", "In this calculation it is a metal.", "All of one atom's couplings add up to: V +225 meV. In such a sum each counts as positive where it favours this order. The model fades them out between 12 and 24 Å, and each sum is of the faded ones, though the chief couplings are given whole. In the model, parallel spins lie 233 meV per spin above this order, with the structure held.", "In the model this order is stable against every small turn, so no spiral, canting or other order lies lower.", "Couplings that oppose this order cancel 34% of those that favour it. The Monte Carlo's figure is sensitive to errors in that share.", "The magnons are from linear spin-wave theory without anisotropy. The long waves' speed in the slowest direction couldn't be settled. The higher magnons would be broadened by the electrons' spin flips.", "The response is on a k-mesh of 1,000 points, with a smearing of 0.1 eV.", "A metal's distant couplings converge slowly. In our test on 142 metals of up to 16 atoms, by the force theorem, a k-mesh 1.5 times as fine, with the couplings faded out by 36 Å, changed the mean-field temperature by a median 1%. It changed those stiffnesses and magnon speeds that we would give as values by a median 3%, and one in ten by over 14%, and it reversed the order's stability against small turns in 9 of the metals."]}, "run_times": {"this_property": ["r²SCAN single point (8 atoms, 144 k-points, spin-polarised, light settings): 8 s on 4 vCPUs (AMD EPYC).", "r²SCAN single point with exchange couplings (8 atoms, 1,000 k-points, spin-polarised): 9.3 min on 8 vCPUs (Intel Xeon).", "UppASD, classical Heisenberg Monte Carlo temperature scan with the model's ground state and spin waves (4 spins and 4,496 couplings per cell, supercells of some thousands of spins): 8.9 min on 4 vCPUs (AMD EPYC).", "Together these used 1.8 vCPU-hours."]}}